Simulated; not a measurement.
{"step": "Al(acac)* → Al* + acac*", "abbreviations": {"acac": "acetylacetonate, C5H7O2"}, "face": "Rh(111)", "about": "Part of a network of reactions for the thermal atomic layer deposition of Rh on itself. The slab was cut from the crystal at rev-vdW-DF2's lattice (a = 3.811 Å), and is 6.6 Å thick, with its lowest 50% of atoms held. In rev-vdW-DF2's tests of this slab with Cl, CO and an adatom, a finer k-mesh than the energies' moved an energy of adsorption by up to 0.01 eV (0.6%), a wider cell (where the site was the same) by 0.04 eV (2.1%), and more held layers by 0.06 eV (3.0%), where the percentages are of those energies' mean size. The clean slab has no moment in rev-vdW-DF2, but r²SCAN+rVV10 has a magnetic state that is 3 meV an atom lower, which isn't used.", "method": "Plane-wave PAW DFT in our DFT code. rev-vdW-DF2 made the structures and vibrations, from starts that learned potentials proposed, and r²SCAN+rVV10, optB88-vdW and RPBE are single points on those structures. optB88-vdW is close kin to rev-vdW-DF2, so their agreement shows little, and RPBE has no dispersion, so it binds large fragments too weakly. A star marks what is adsorbed. Each fragment is alone in its cell on a clean face, where a film that grows is crowded and rough. Energies are electronic, with no zero-point energy unless they say so. The slab is Rh64, with its lowest 32 atoms held, in a cell of 1.01 nm² by 25 Å, with a dipole correction. Its k-mesh is 2×2 shifted for structures and 3×3 shifted for energies, which are extrapolated from a Gaussian smearing of 0.2 eV. Each energy had a search for lower electronic states. rev-vdW-DF2's also tested for a magnet, and the other methods have spin only where it found one. Wavenumbers are with the slab held still, so by the reduced mass the stretch of a bond to one of its atoms is too low, by up to about half where that atom is much the lighter. Reactants and products are each at their lowest found, and apart, from runs that aren't among those timed here. Atoms count as bonded within 1.22 times the sum of their covalent radii plus 0.1 Å, and hollows of different stacking aren't told apart.", "search": "The learned potential PET-MAD began 32 scans, and refined the lowest, which it also tried at 24 other places. Another learned potential climbed from 32 copies of the lowest tops. DFT tried 4 of the lowest paths, and a lower one may exist. Moves between sites and conformers are taken to be faster than the step. One calculator jumped between all these structures, which is the likely cause of any warning on its trajectory's energy.", "known_errors": ["Against 15 barriers of small molecules on Ru, Rh, Ir and NiAl, derived from measurements (three are those of functionals that match molecular beams, one of them RPBE), the mean absolute error was 0.41 eV (46% of the mean size) in rev-vdW-DF2, 0.50 (55%) in r²SCAN+rVV10, 0.35 (39%) in optB88-vdW and 0.16 (18%) in RPBE. On average rev-vdW-DF2 put the 7 from the gas 0.56 eV (77%) too low, the 5 splittings on the surface 0.29 eV (31%) too low and the 3 recombinations 0.28 eV (22%) too high. In rev-vdW-DF2, 29 differences between them of over 0.2 eV (0.87 on average) were 58% off, and 86% had the right sign. So rev-vdW-DF2 missed our pass mark (0.2 eV and 25%, with differences under 50% off and 85% right in sign). RPBE met it. Trends between faces are barely tested. No measured case had a halogen, a precursor or a large ligand, or was on Mo or a silicide.", "In all 26 whole reactions that were checked against tabulated enthalpies (of metal halides, carbonyls and RuO₄), all four methods put the way from the gaseous precursor to the film too far uphill, by a mean 1.6 to 1.9 eV a molecule (47% to 57% of the mean size). Their spread doesn't show this error, and how it's shared among the steps is unknown.", "A random 162 steps were searched again on PET-MAD alone, about three times as hard and from another seed. In rev-vdW-DF2 its top was over 0.1 eV lower (about 14% of a typical barrier) in 24, and that much higher in 11. Only 10 of the lower ones were converged saddles that lead to the products, and those were at most 0.5 eV lower.", "As a test of the program alone, VASP made r²SCAN+rVV10 single points on the same structures for 1099 steps of smaller fragments without spin. Its barriers differed from our DFT code's by a mean 0.004 eV (0.6% of their mean size), and by at most 0.03."], "outcome": "The top is a saddle that was converged on DFT's forces, with a negative curvature along its mode. DFT relaxations from its two sides gave the structures before and after it. Those could stop at 0.05 eV/Å, so either may be a shelf and no true minimum.", "top_above_the_reactants_eV": {"rev-vdW-DF2": 1.64, "r²SCAN+rVV10": 1.63, "optB88-vdW": 1.78, "RPBE": 2.72, "range": "1.09 eV, 56% of their mean size (0.15 eV without RPBE)"}, "reaction_energy_eV": {"rev-vdW-DF2": 1.24, "r²SCAN+rVV10": 1.13, "optB88-vdW": 1.41, "RPBE": 2.32, "range": "1.19 eV, 78% of their mean size (0.28 eV without RPBE)", "signs": "agree"}, "rates": {"about": "By transition-state theory, at kT/h over the highest in free energy of the top and the two sides, with no tunnelling, diffusion or count of equivalent paths. Where two fragments meet, a constant is per site, and is to be multiplied by both coverages. The adsorbate's atoms vibrate harmonically on a rigid slab, with imaginary modes and those under 50 cm⁻¹ raised to that, which understates the entropy of what is loosely bound.", "°C": [200, 300, 400], "forward": {"rev-vdW-DF2_zero_point_change_to_the_top_eV": -0.09, "rev-vdW-DF2_prefactor_over_the_top_at_300_°C_per_s": "1.0e+11", "log10_rate_constant_per_s": {"rev-vdW-DF2": [-5.4, -2.6, -0.5], "r²SCAN+rVV10": [-5.3, -2.5, -0.4], "optB88-vdW": [-7.0, -3.8, -1.6], "RPBE": [-17.0, -12.1, -8.7], "range": [11.7, 9.6, 8.3], "range_without_RPBE": [1.7, 1.3, 1.2]}}, "backward": {"rev-vdW-DF2_zero_point_change_to_the_top_eV": -0.02, "rev-vdW-DF2_prefactor_over_the_top_at_300_°C_per_s": "7.1e+12", "log10_rate_constant_per_s": {"rev-vdW-DF2": [8.9, 9.6, 10.1], "r²SCAN+rVV10": [7.8, 8.7, 9.3], "optB88-vdW": [9.1, 9.8, 10.3], "RPBE": [8.7, 9.5, 10.0], "range": [1.3, 1.1, 1.0], "range_without_RPBE": [1.3, 1.1, 1.0]}}}, "in_rev-vdW-DF2": {"apart": {"Al(acac)*": "Al to 3 Rh", "Al*": "Al to 3 Rh", "acac*": "C to 1 Rh (×3); O to 2 Rh; O to 1 Rh"}, "along_the_path": {"before": {"eV_against_the_top_on_the_structures_mesh": -1.53, "parting_Al1–O7_Å": 1.87, "bonded": "Al to 3 Rh; C to 1 Rh (×2); O to 1 Rh"}, "top": {"eV_against_the_top_on_the_structures_mesh": 0.0, "parting_Al1–O7_Å": 2.69, "bonded": "Al to 4 Rh; C to 1 Rh (×3); O to 1 Rh (×2)"}, "after": {"eV_against_the_top_on_the_structures_mesh": -0.2, "parting_Al1–O7_Å": 3.62, "bonded": "Al to 3 Rh; C to 1 Rh (×3); O to 2 Rh; O to 1 Rh"}}, "at_the_top": {"bonds_to_the_slab_Å": {"Al1–Rh(s)": [2.38, 2.38, 2.98, 2.99], "C6–Rh(s)": [2.2], "O7–Rh(s)": [2.07], "C8–Rh(s)": [2.17], "C10–Rh(s)": [2.25], "O15–Rh(s)": [2.07]}, "own_bonds_Å": {"C2–C6": 1.52, "C6–O7": 1.35, "C6–C8": 1.48, "C8–C10": 1.45, "C10–C11": 1.51, "C10–O15": 1.32}, "bader_charge_e": 0.35, "bader_charges_e": {"Al1": 1.16, "C2": 0.02, "C6": 0.54, "O7": -1.03, "C8": -0.1, "C10": 0.63, "C11": 0.01, "O15": -1.03}, "work_function_eV": {"clean": 5.43, "with_it": 4.5}, "d_band_centre_of_the_bonded_atoms_when_clean_eV": -1.77, "largest_move_of_a_slab_atom_Å": 0.14, "wavenumbers_cm-1": "117i 68 95 118 145 171 195 198 221 227 273 281 282 303 362 420 446 510 570 597 806 838 879 939 973 982 983 1088 1149 1211 1263 1336 1339 1373 1387 1408 1412 1417 2863 2902 2940 2982 3014 3022 3032", "structure_Å": "Al1 0.00 0.00 1.92; C2 -4.72 0.68 3.08; H3 -4.85 -0.38 2.82; H4 -5.70 1.17 3.09; H5 -4.28 0.74 4.10; C6 -3.77 1.35 2.11; O7 -2.60 0.68 1.94; C8 -3.71 2.83 2.15; H9 -4.62 3.28 2.57; C10 -2.55 3.69 2.21; C11 -2.70 5.02 2.92; H12 -2.36 4.89 3.96; H13 -3.73 5.39 2.91; H14 -2.04 5.78 2.46; O15 -1.30 3.28 2.06; Rh(s) -0.71 -1.22 0.00; Rh(s) -2.00 1.13 0.01; Rh(s) 2.02 -1.13 0.04; Rh(s) 0.72 1.25 0.02; Rh(s) -4.70 1.19 0.13; Rh(s) -3.41 3.57 0.13; Rh(s) -0.69 3.53 0.10"}}, "run_times": ["a search for a fragment's poses with the learned potential PET-MAD (79 atoms): 612 s on 16 vCPUs (AMD EPYC).", "a search for a step's saddles with the learned potential PET-MAD (79 atoms): 1,023 s on 16 vCPUs (AMD EPYC).", "rev-vdW-DF2 search for a saddle and its ends in our DFT code, with the learned potential PET-MAD choosing the steps, 2 runs (79 atoms): 505 to 3,734 s each on 16 vCPUs (AMD EPYC, Intel Xeon).", "rev-vdW-DF2 relaxation of a slab in our DFT code (64 atoms): 27 s on 16 vCPUs (AMD EPYC).", "rev-vdW-DF2 single point on a slab in our DFT code, with a search for lower electronic states, 3 runs (64 to 79 atoms): 18 to 547 s each on 16 vCPUs (AMD EPYC, Intel Xeon).", "r²SCAN+rVV10 single point on a slab in our DFT code, with a search for lower electronic states, 2 runs (64 to 79 atoms): 101 to 164 s each on 16 vCPUs (AMD EPYC).", "optB88-vdW single point on a slab in our DFT code, with a search for lower electronic states, 2 runs (64 to 79 atoms): 40 to 77 s each on 16 vCPUs (AMD EPYC, Intel Xeon).", "RPBE single point on a slab in our DFT code, with a search for lower electronic states, 2 runs (64 to 79 atoms): 29 to 135 s each on 16 vCPUs (AMD EPYC, Intel Xeon).", "searches for saddles and their ends with a learned potential, and not DFT (79 atoms): 8 s on one shared H100.", "rev-vdW-DF2 force constants of an adsorbate by finite differences in our DFT code, 3 runs (79 atoms): 454 to 593 s each on 16 vCPUs (AMD EPYC)."]}